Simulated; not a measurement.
{"property": "hyperfine couplings of a paramagnetic defect, as ESR and ENDOR would see them", "host": "rutile SnO₂", "formula": "SnO2", "defect": "Al on a site of Sn next to F on a site of O", "symbol": "Al_Sn–F_O", "charge": 1, "spin_S": "1/2", "method": "Every coupling is calculated by DFT, and not measured, in the plane-wave PAW program VASP 6.6.1 (a patched build), with the tensors as in Szász, Hornos, Marsman and Gali (Phys. Rev. B 88, 075202). Each is under its method's name: the screened hybrid HSE06; DD-PBE0, an unscreened hybrid with a share of 1/ε∞ = 0.243 of exact exchange (with ε∞ from r²SCAN in our DFT code); the meta-GGA r²SCAN; or the GGA PBEsol. With less exact exchange a trapped carrier tends to spread further. The cell has 120 sites, on r²SCAN's lattice from our DFT code, with the Γ point alone, a cutoff of 400 eV and the PAW files Al_GW, F, O and Sn_d_GW. The starting structure and the spin came from an earlier search over sites, shapes and spins, in r²SCAN and HSE06 in our DFT code. HSE06 relaxed it at that spin, aiming at forces under 0.05 eV/Å. Each method was then made self-consistent at that one structure and spin, from HSE06's orbitals. The contact term includes VASP's perturbative term for the core's polarisation at F and O, which VASP finds with a GGA's potential in every method. It leaves out the frozen core's polarisation at Al and Sn. The calculation is scalar-relativistic, with no spin–orbit coupling, and so has no g shift and no orbital term. It has no vibrations either. Nuclear spins, moments and abundances are from EasySpin's table, after Stone (IAEA INDC(NDS)-0658 and 0650).", "lab_check": "For nuclei other than transition-metal guests' own, the method passed its check against 73 measured couplings of 45 centres: HSE06's median error in a coupling's size was 7%, with 65 within 30%. DD-PBE0's was 7%, r²SCAN's 10% and PBEsol's 19%. HSE06's median error in 16 measured quadrupole couplings' sizes was 8%, and 58 of 71 centres had the point group of their source's model. Signs weren't checked, and many of the measured values were read from abstracts or from others' tables. Another 8 measured centres have no finished calculation.", "known_error": "In tests in HSE06 on a few centres, the largest coupling of the atom with the most spin changed by up to 7% in a cell twice as large (5 centres, in SiC, AlN, Si₃N₄ and HfO₂), by up to 3% with a higher cutoff and finer grids (9 centres), and by under 1% when relaxed further (10). In the first two of those tests, weaker couplings changed by up to 11% and 6%. All of those were at the Γ point. For five more centres in smaller cells of InGaZnO₄, In₂O₃ and ZnO, three of them at a mean-value point, the higher cutoff and finer grids changed none by over 4%. In narrower gaps the spin reaches further, and the errors are larger: for Se⁺ in Si, in PBEsol, 512 sites on a mesh changed the nearest Si's coupling by about 20%, and a weaker one by over a factor of two. Each PAW file was tested on a few small radicals or free ions, against all-electron X2C in PySCF in the same functional, with the coupling's operator by our own code. Each isotope below has VASP's error in a for the worst test with s-like spin, and for the worst with pure p or d spin, whose a comes from polarisation alone, where there was such a test. Those errors are percentages of the all-electron HSE06 value, and a positive one lies on the side away from zero. With p or d spin, much of r²SCAN's and PBEsol's difference from HSE06 in a is this error in the core's treatment, so b and the atoms' spins compare the functionals more fairly. The field gradients weren't tested in that way. Quadrupole couplings of B, Zn, Ga, Ge and In may be somewhat off. Searching 61 defects again, with three times the random moves, found a lower state at 7 of their 183 stable charges (4%).", "definitions": "Couplings are for H = S·A·I, with the state's whole spin S, and include the sign of the isotope's magnetic moment. The isotropic part a is the contact term. The axial part b is half of the dipolar principal value of largest size, so an axial tensor has a + 2b along its axis and a − b across it. At g = 2, 28.0 MHz splits a line by 1 mT. Vzz is the electric field gradient's principal value of largest size, and η is |Vxx − Vyy|/|Vzz|. In the methods other than HSE06, b and Vzz are from the principal values whose axes lie nearest to HSE06's. An atom's spin is the net spin, in electrons, of all the space that is nearer to it than to any other atom, so a vacancy's is shared among its neighbours. The parts by angular momentum are those within its PAW sphere, which misses much of a diffuse orbital and can take in some of a neighbour's. Places are in Å from the defect's middle. They and the axes are in the Cartesian frame of the primitive cell below. A small v is a vacancy.", "notes": ["The quadrupole coupling of Al may be somewhat too small, through its PAW file."], "structure_in_HSE06": {"in_words": "One Al lies on a 6-fold site of Sn, with 5 O at 1.85 to 2.04 Å and 1 F at 2.21 Å. One F lies on a 3-fold site of O, with 2 Sn at 2.18 to 2.19 Å, 1 Al at 2.21 Å and 3 O at 2.55 to 2.79 Å. Those two atoms are 2.21 Å apart.", "atoms_as_element_x_y_z_spin": ["Al 0.54 -0.55 0.79 -0.01", "F -0.54 0.55 -0.79 0.00", "O 1.30 -1.29 2.31 0.00", "O 1.26 -1.26 -0.76 0.00", "O -0.99 -1.72 0.78 0.05", "O 1.70 1.00 0.78 0.05", "O -0.50 0.51 2.18 0.87", "Sn 0.45 -0.45 -2.46 0.00", "Sn -2.09 2.10 -0.84 0.00", "O -2.91 1.10 0.75 0.01"]}, "spin_on_all_atoms_by_element": {"HSE06": {"Al": -0.01, "F": 0.0, "O": 1.02, "Sn": -0.01}, "DD-PBE0": {"Al": -0.01, "F": 0.0, "O": 1.02, "Sn": -0.01}, "r²SCAN": {"Al": -0.01, "F": 0.0, "O": 1.03, "Sn": -0.02}, "PBEsol": {"Al": -0.01, "F": 0.0, "O": 1.03, "Sn": -0.03}}, "isotopes": {"²⁷Al": {"I": "5/2", "γ/2π_MHz/T": 11.103, "Q_barn": 0.1466, "natural_abundance_percent": 100.0, "tests_on_radicals": {"with s-like spin": {"all_electron_a_in_HSE06_MHz": 640, "VASP's_error_percent": {"HSE06": -1, "r²SCAN": -5, "PBEsol": 0}}, "with pure p spin": {"all_electron_a_in_HSE06_MHz": -118, "VASP's_error_percent": {"HSE06": 4, "r²SCAN": 11, "PBEsol": -4}}, "VASP's_error_in_b_in_HSE06_percent": 0}}, "¹⁹F": {"I": "1/2", "γ/2π_MHz/T": 40.078, "natural_abundance_percent": 100.0, "tests_on_radicals": {"with s-like spin": {"all_electron_a_in_HSE06_MHz": 999, "VASP's_error_percent": {"HSE06": -1, "r²SCAN": 7, "PBEsol": 0}}, "with pure p spin": {"all_electron_a_in_HSE06_MHz": 153, "VASP's_error_percent": {"HSE06": 32, "r²SCAN": 205, "PBEsol": 59}}, "VASP's_error_in_b_in_HSE06_percent": 1}}, "¹⁷O": {"I": "5/2", "γ/2π_MHz/T": -5.774, "Q_barn": -0.0256, "natural_abundance_percent": 0.038, "tests_on_radicals": {"with s-like spin": {"all_electron_a_in_HSE06_MHz": -275, "VASP's_error_percent": {"HSE06": 3, "r²SCAN": 15, "PBEsol": 6}}, "with pure p spin": {"all_electron_a_in_HSE06_MHz": -58.8, "VASP's_error_percent": {"HSE06": 5, "r²SCAN": 69, "PBEsol": 19}}, "VASP's_error_in_b_in_HSE06_percent": 2}}, "¹¹⁹Sn": {"I": "1/2", "γ/2π_MHz/T": -15.966, "natural_abundance_percent": 8.59, "tests_on_radicals": {"with s-like spin": {"all_electron_a_in_HSE06_MHz": -4108, "VASP's_error_percent": {"HSE06": -2, "r²SCAN": -3, "PBEsol": 4}}, "with pure p spin": {"all_electron_a_in_HSE06_MHz": -1134, "VASP's_error_percent": {"HSE06": -9, "r²SCAN": -22, "PBEsol": 8}}, "VASP's_error_in_b_in_HSE06_percent": 0}}}, "about_the_shells": "No symmetry was imposed on the runs. The approximate point group has those of the crystal's operations that keep the nearby atoms within 0.07 Å (0.2 Å in a flexible network, if its bonds match), and the main spins and their couplings within 15%, in HSE06 or on a mesh if one was run. Spins and tensors are averaged over it, since the supercell and its k-point often have less symmetry than the defect. Where they split like nuclei by more than that, the group found is too low. A shell is the nuclei of one element that lie about as far from the defect's middle and whose principal values match within about 5% of the largest, by symmetry or by chance. Its values are their mean, and its place, neighbours and axis are those of one of them. Only the defect's own atoms, those with the most spin and the most strongly coupled are given, and none that lies nearly as close to the defect's image in the next cell. The values are for one frozen structure, whose spin can be gathered on fewer atoms than ESR finds. A real centre that hops or tunnels between like distortions shows their average, and one on another of the host's sites may differ.", "approximate_point_group": "Cs", "shells": [{"nucleus": "²⁷Al", "count": 1, "role": "the defect's own", "place_Å": "0.54 -0.55 0.79", "from_the_nearest_atom_with_the_most_spin_Å": 2.04, "neighbours": "5 O at 1.85 to 2.04 Å", "spin_on_each_atom": {"HSE06": -0.009, "DD-PBE0": -0.009, "r²SCAN": -0.009, "PBEsol": -0.006}, "spin_in_its_sphere_in_HSE06": {"s": -0.002, "p": -0.004, "d": -0.002}, "isotropic_a_MHz": {"HSE06": -16.8, "DD-PBE0": -16.7, "r²SCAN": -17.0, "PBEsol": -14.6}, "axial_b_MHz": {"HSE06": 0.98, "DD-PBE0": 0.98, "r²SCAN": 0.68, "PBEsol": 0.45}, "principal_values_in_HSE06_MHz": [-17.9, -17.6, -14.8], "axis_of_b_in_HSE06": "-0.41 0.41 0.81", "quadrupole_coupling_eQVzz/h_MHz": {"HSE06": 8.04, "DD-PBE0": 8.03, "r²SCAN": 7.39, "PBEsol": 7.31}, "η_in_HSE06": 0.23}, {"nucleus": "¹⁹F", "count": 1, "role": "the defect's own", "place_Å": "-0.54 0.55 -0.79", "from_the_nearest_atom_with_the_most_spin_Å": 2.98, "neighbours": "2 Sn at 2.18 to 2.19 Å and 1 Al at 2.21 Å", "spin_on_each_atom": {"HSE06": -0.001, "DD-PBE0": -0.001, "r²SCAN": -0.001, "PBEsol": 0.0}, "spin_in_its_sphere_in_HSE06": {"p": -0.001}, "isotropic_a_MHz": {"HSE06": -6.4, "DD-PBE0": -6.29, "r²SCAN": -7.42, "PBEsol": -5.31}, "core's_part_of_a_in_HSE06_MHz": 0.78, "axial_b_MHz": {"HSE06": 1.48, "DD-PBE0": 1.46, "r²SCAN": 0.38, "PBEsol": -0.38}, "principal_values_in_HSE06_MHz": [-8.12, -7.65, -3.44], "axis_of_b_in_HSE06": "-0.03 0.03 1.00"}, {"nucleus": "¹⁷O", "count": 1, "role": "the one with the most spin in HSE06", "place_Å": "-0.50 0.51 2.18", "neighbours": "1 Al at 2.04 Å and 2 Sn at 2.24 Å", "spin_on_each_atom": {"HSE06": 0.872, "DD-PBE0": 0.87, "r²SCAN": 0.705, "PBEsol": 0.478}, "spin_in_its_sphere_in_HSE06": {"s": 0.013, "p": 0.698}, "isotropic_a_MHz": {"HSE06": -54.3, "DD-PBE0": -53.3, "r²SCAN": -86.0, "PBEsol": -19.6}, "core's_part_of_a_in_HSE06_MHz": 111, "axial_b_MHz": {"HSE06": -129, "DD-PBE0": -128, "r²SCAN": -105, "PBEsol": -68.8}, "principal_values_in_HSE06_MHz": [-311, 75.1, 73.4], "axis_of_b_in_HSE06": "0.71 0.71 0.00", "quadrupole_coupling_eQVzz/h_MHz": {"HSE06": -12.8, "DD-PBE0": -12.8, "r²SCAN": -9.18, "PBEsol": -3.57}, "η_in_HSE06": 0.12}, {"nucleus": "¹¹⁹Sn", "count": 1, "place_Å": "0.45 -0.45 3.97", "from_the_nearest_atom_with_the_most_spin_Å": 2.24, "neighbours": "6 O at 2.03 to 2.24 Å", "spin_on_each_atom": {"HSE06": -0.006, "DD-PBE0": -0.006, "r²SCAN": -0.007, "PBEsol": -0.006}, "spin_in_its_sphere_in_HSE06": {"s": -0.002, "p": -0.005, "d": -0.003, "f": 0.001}, "isotropic_a_MHz": {"HSE06": 89.3, "DD-PBE0": 89.3, "r²SCAN": 104, "PBEsol": 133}, "axial_b_MHz": {"HSE06": 5.76, "DD-PBE0": 5.68, "r²SCAN": 5.51, "PBEsol": 4.09}, "principal_values_in_HSE06_MHz": [101, 85.8, 81.4], "axis_of_b_in_HSE06": "0.54 -0.54 0.65"}, {"nucleus": "¹¹⁹Sn", "count": 1, "place_Å": "-2.08 2.09 2.34", "from_the_nearest_atom_with_the_most_spin_Å": 2.24, "neighbours": "6 O at 2.02 to 2.24 Å", "spin_on_each_atom": {"HSE06": -0.005, "DD-PBE0": -0.005, "r²SCAN": -0.006, "PBEsol": -0.005}, "spin_in_its_sphere_in_HSE06": {"s": -0.002, "p": -0.005, "d": -0.002, "f": 0.001}, "isotropic_a_MHz": {"HSE06": 84.5, "DD-PBE0": 84.7, "r²SCAN": 93.0, "PBEsol": 111}, "axial_b_MHz": {"HSE06": 4.62, "DD-PBE0": 4.55, "r²SCAN": 4.53, "PBEsol": 3.3}, "principal_values_in_HSE06_MHz": [93.8, 81.0, 78.7], "axis_of_b_in_HSE06": "-0.71 0.71 0.05"}, {"nucleus": "¹¹⁹Sn", "count": 2, "place_Å": "2.69 1.97 -0.81", "from_the_nearest_atom_with_the_most_spin_Å": 4.62, "neighbours": "6 O at 2.05 to 2.11 Å", "spin_on_each_atom": {"HSE06": 0.0, "DD-PBE0": 0.0, "r²SCAN": 0.0, "PBEsol": -0.001}, "spin_in_its_sphere_in_HSE06": {"s": -0.001, "d": 0.001}, "isotropic_a_MHz": {"HSE06": 29.5, "DD-PBE0": 28.7, "r²SCAN": 49.3, "PBEsol": 37.7}, "axial_b_MHz": {"HSE06": -1.79, "DD-PBE0": -1.82, "r²SCAN": -1.14, "PBEsol": -0.65}, "principal_values_in_HSE06_MHz": [31.4, 31.2, 25.9], "axis_of_b_in_HSE06": "-0.49 -0.52 0.70"}, {"nucleus": "¹⁷O", "count": 2, "place_Å": "1.70 1.00 0.78", "from_the_nearest_atom_with_the_most_spin_Å": 2.66, "neighbours": "1 Al at 1.93 Å and 2 Sn at 2.09 to 2.11 Å", "spin_on_each_atom": {"HSE06": 0.048, "DD-PBE0": 0.049, "r²SCAN": 0.082, "PBEsol": 0.086}, "spin_in_its_sphere_in_HSE06": {"s": 0.001, "p": 0.044}, "isotropic_a_MHz": {"HSE06": -8.16, "DD-PBE0": -7.95, "r²SCAN": -11.6, "PBEsol": -4.21}, "core's_part_of_a_in_HSE06_MHz": 7.14, "axial_b_MHz": {"HSE06": -8.63, "DD-PBE0": -8.74, "r²SCAN": -13.5, "PBEsol": -13.2}, "principal_values_in_HSE06_MHz": [-25.4, 0.56, 0.39], "axis_of_b_in_HSE06": "0.86 -0.21 -0.46", "quadrupole_coupling_eQVzz/h_MHz": {"HSE06": 5.88, "DD-PBE0": 5.85, "r²SCAN": 4.97, "PBEsol": 4.78}, "η_in_HSE06": 0.1}, {"nucleus": "¹¹⁹Sn", "count": 1, "place_Å": "2.75 -2.76 2.36", "from_the_nearest_atom_with_the_most_spin_Å": 4.62, "neighbours": "6 O at 2.06 to 2.07 Å", "spin_on_each_atom": {"HSE06": 0.0, "DD-PBE0": 0.0, "r²SCAN": -0.001, "PBEsol": -0.001}, "isotropic_a_MHz": {"HSE06": 14.7, "DD-PBE0": 14.3, "r²SCAN": 22.6, "PBEsol": 29.0}, "axial_b_MHz": {"HSE06": 0.37, "DD-PBE0": 0.36, "r²SCAN": 0.47, "PBEsol": 0.42}, "principal_values_in_HSE06_MHz": [15.5, 14.4, 14.3], "axis_of_b_in_HSE06": "0.71 -0.71 0.04"}], "agreement_between_methods": {"about": "Each is against HSE06. The overlap is 1 − Σ|s − s′|/Σ(|s| + |s′|) over all atoms, and is 1 where their spins are the same. The counts and the mean are over the shells above that have a principal value of 5 MHz or more in HSE06, and the mean is of the changes' sizes, in the principal value whose axis lies nearest to that of HSE06's largest. DD-PBE0 has nearly HSE06's share of exact exchange in this host, so their agreement is little test.", "DD-PBE0": {"overlap_of_the_atoms'_spins": 1.0, "shells_with_the_same_sign_of_a": "8 of 8", "same_strongest_shell": true, "mean_change_in_the_largest_principal_value_percent": 1}, "r²SCAN": {"overlap_of_the_atoms'_spins": 0.83, "shells_with_the_same_sign_of_a": "8 of 8", "same_strongest_shell": true, "mean_change_in_the_largest_principal_value_percent": 26}, "PBEsol": {"overlap_of_the_atoms'_spins": 0.62, "shells_with_the_same_sign_of_a": "8 of 8", "same_strongest_shell": true, "mean_change_in_the_largest_principal_value_percent": 34}}, "host_crystal": {"space_group": "P4_2/mnm", "primitive_cell_Å": ["0.0000 0.0000 3.2007", "4.7596 0.0000 0.0000", "0.0000 4.7596 0.0000"], "supercell_matrix": [[-2, 2, -1], [2, -1, -2], [-2, -2, 1]], "nearest_image_Å": 12.4}, "run_times": ["a rough start in PBEsol or PBEsol+U, an HSE06 relaxation, and the couplings in HSE06 and then in the three other methods, in VASP (120 atoms): 3,933 s on 16 vCPUs (Intel Xeon)."]}